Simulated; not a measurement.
{"film": "amorphous InGaZnO₄ (cooled at 270 K/ps)", "defect": "one added H", "method": "Plane-wave PAW DFT in VASP 6.6.1, with the potentials In_d, Ga_d_GW, Zn, O and H, at 450 eV, in a periodic amorphous cell of about 72 metal atoms, made self-consistent at the one k-point (¼, ¼, ¼). Each run begins with a rough one in PBEsol, which in a charged cell gives a BRMIX warning, as it starts from neutral atoms. Every run is a single point at a structure that r²SCAN relaxed in our DFT code, in a cell that a learned potential had quenched. A defect's structure is a minimum from a search about one site. It needn't be the lowest there, nor its charge the stable one. The cell has one defect for about 100 O, and a uniform background cancels any charge. Its O are matched to the perfect film's by the least movement, which also names any vacant site, and a distance from the defect is from the nearest of that site and its H. r²SCAN and LAK are meta-GGAs, and HSE06 is a screened hybrid. A quadrupole coupling, as NMR sees it, is C_Q = eQV_zz/h, where V_zz is the largest principal value in size of the electric field gradient at the nucleus, with the atoms at rest and no spin. η is that tensor's asymmetry, from 0 to 1, and near 1 the sign of C_Q means little. Q is 2.85783 for ²H, −25.58 for ¹⁷O, 772 for ¹¹⁵In, 107 for ⁷¹Ga and 122 for ⁶⁷Zn, in mb (Pyykkö, Mol. Phys. 116, 1328, 2018), the last good to 8%. The cores are frozen, so their polarisation is left out. The atoms described are any H, any hydroxyl's O, the nearest metal to any H on metal and, where electrons are trapped, the nearby metal or pair of metals whose spheres gain most s electrons in r²SCAN. Beside an H, those must also match the metals that hold the electrons in our DFT code. If that leaves no O or no metal, the most changed one is added, which is that within 4 Å whose 1s level the defect moves most, up or down. In, Ga and Zn count as bonded to O within 2.65, 2.35 and 2.5 Å, and to H within 2.45, 2.2 and 2.25, and H to O within 1.3.", "film's_making": "The film is modelled by 8 cubic, periodic and stoichiometric cells of 168 atoms, with no surface and no hydrogen of their own. A learned potential cooled each from a melt, at 270 K/ps from 1,900 to 700 K, at no pressure. r²SCAN relaxed the cells to zero pressure, though a cube keeps a shear stress of about 1 GPa, and aged them: it put a vacancy (neutral, and +2) or a proton at each O, or a hydride beside each metal atom, relaxed, undid that and relaxed again, and kept any form that was over 0.04 eV lower with no O–O or metal–metal bond. A wider search can still find lower ones. A sputtered or ALD film isn't made so, and its structure may differ.", "known_errors": "Against PySCF's r²SCAN with all electrons in 11 small molecules, the gradients at In, Ga and Zn were on average 10 to 12% too small with the usual potentials, and 2 to 4% with semicore ones, which free the next s and p shells. With either they were about 4% too small at O, and 3% too large at H. In four cells of amorphous InGaZnO₄, semicore potentials raised In's by 10%, Ga's by 9% and Zn's by 4%. No value here is corrected for that. In five defects' cells with the usual potentials, a cutoff of 600 eV or four k-points moved an element's in r²SCAN by under 1% on average. No larger cell was tried, and no second code has repeated a film.", "lab_check": "Against seven measured couplings of Zn, Ga and O in crystalline oxides and hydroxides, r²SCAN's median miss was 20%, which misses our bar of 15%, LAK's 20% and HSE06's 18%. r²SCAN's were 20 to 26% too small at three Ga, 43% at the one Zn, and up to 17% too large at three O. With semicore potentials, which we tried afterwards, its median miss was 18%. We found none at In or H, or in a film.", "series": "Quadrupole couplings: added H atoms in amorphous InGaZnO₄ (cooled at 270 K/ps)", "cell": {"name": "cell 5, site 114", "atoms_with_no_defect": "In24 Ga24 Zn24 O96", "side_Å": 12.91, "film's_density_g/cm³": 5.75}, "charge": "−1", "hydrogen_is": "H on metal", "atoms_within_4_Å_of_the_defect_or_described_below,_by_their_numbers_in_this_cell,_xyz_in_Å": "H 168: 0.00 0.00 0.00; Zn 59: 0.18 -1.48 0.69; In 6: -1.01 1.46 -0.63; O 115: 2.67 -0.04 0.31; O 85: -1.77 -1.35 1.63; O 148: -1.28 0.26 -2.44; O 116: 0.99 -2.35 -1.15; Zn 65: 2.29 1.49 -0.94; O 114: 0.81 -0.94 2.62; O 126: 0.68 2.61 -1.14; O 161: -0.70 2.55 1.27; O 81: 1.87 0.06 -2.40; In 13: 0.08 -1.30 -2.77; O 166: -2.95 0.70 -0.41; Ga 43: 2.43 -0.20 2.12; Zn 57: -1.00 -0.22 3.08; Zn 51: -3.33 -0.99 0.55; O 102: -0.10 -3.39 1.07; Ga 32: 0.99 3.34 0.88; In 2: 3.11 -1.44 -1.49; Zn 52: -3.24 -0.23 -2.20", "about_this_form": ["The perfect film here is a lower form of the cell, to which the search for this defect led.", "This form came from a search for H on metal, which usually isn't the lowest at this charge: in r²SCAN a hydroxyl beside a metal–metal bond is often lower."], "nuclei": [{"nucleus": "²H of atom 168", "is": "an H on metal", "neighbours_(and_how_many_O_each_metal_has)": "Zn at 1.65 Å (4 O), In at 1.88 Å (5 O); nearest O at 2.69 and 2.76 Å", "C_Q_MHz": {"r²SCAN": 0.083, "LAK": 0.085, "HSE06": 0.086}, "η": {"r²SCAN": 0.04, "LAK": 0.04, "HSE06": 0.04}}, {"nucleus": "¹⁷O of atom 114", "is": "the most changed O within 4 Å", "neighbours_(and_how_many_O_each_metal_has)": "Ga at 1.84 Å (4 O), Zn at 2.01 Å (4 O), Zn at 2.08 Å (4 O), Zn at 2.10 Å (4 O)", "from_the_defect_Å": 2.9, "in_the_perfect_film": "Ga at 1.83 Å (4 O), Zn at 1.95 Å (4 O), Zn at 1.98 Å (4 O), Zn at 2.29 Å (5 O)", "moved_from_there_Å": 0.3, "in_the_perfect_film_in_r²SCAN": {"C_Q_MHz": 2.97, "η": 0.44}, "C_Q_MHz": {"r²SCAN": 2.52, "LAK": 2.29, "HSE06": 2.66}, "η": {"r²SCAN": 0.94, "LAK": 1.0, "HSE06": 0.93}}, {"nucleus": "⁶⁷Zn of atom 59", "is": "the nearest metal to an H on metal", "neighbours": "O at 1.96, 2.10, 2.17 and 2.19 Å; H at 1.65 Å; nearest metal Ga at 2.84 Å", "from_the_defect_Å": 1.65, "in_the_perfect_film": "O at 1.95, 1.96, 2.17, 2.27 and 2.29 Å; nearest metal Ga at 2.75 Å", "moved_from_there_Å": 0.39, "in_the_perfect_film_in_r²SCAN": {"C_Q_MHz": -32.6, "η": 0.95}, "C_Q_MHz": {"r²SCAN": -25.6, "LAK": -26.3, "HSE06": -26.4}, "η": {"r²SCAN": 0.89, "LAK": 0.89, "HSE06": 0.87}}], "other_atoms_within_4_Å": {"columns": "the atom (and its neighbours), its distance from the defect in Å, C_Q in MHz in the perfect film in r²SCAN, the same here in r²SCAN, LAK and HSE06, and η here in r²SCAN", "rows": ["In 6 (5 O and 1 H, was 5 O) 1.88 443 -215 -213 -229 0.56", "O 115 (InGaZn2, was GaZn2) 2.69 4.11 -4.29 -4.10 -4.46 0.84", "O 85 (GaZn3) 2.76 2.07 3.25 3.13 3.33 0.20", "O 148 (In3Zn) 2.76 1.85 1.20 1.06 1.37 0.81", "O 116 (In2GaZn) 2.80 -2.67 -2.57 -2.42 -2.74 0.69", "Zn 65 (5 O) 2.89 7.5 16.1 16.5 16.1 0.86", "O 126 (In2GaZn) 2.93 2.48 1.79 1.65 -1.94 0.93", "O 161 (InGa3) 2.94 1.62 0.98 0.89 1.08 0.28", "O 81 (In2GaZn) 3.05 -3.24 3.08 2.89 3.24 0.90", "In 13 (6 O) 3.06 -145 -141 -140 -146 0.75", "O 166 (InZn3) 3.06 1.89 -1.68 -1.56 -1.78 0.90", "Ga 43 (4 O) 3.23 23.3 18.0 18.1 18.9 0.35", "Zn 57 (4 O) 3.25 28.2 32.7 33.3 33.0 0.49", "Zn 51 (4 O) 3.52 12.5 12.1 12.4 12.7 0.73", "O 102 (Ga2Zn) 3.55 3.65 -3.73 -3.46 -3.91 0.98", "Ga 32 (5 O) 3.59 -31.1 -31.3 -31.5 -32.7 0.21", "In 2 (6 O, was 5 O) 3.74 -269 -286 -286 -302 0.44", "Zn 52 (4 O) 3.92 23.9 24.9 25.4 25.2 0.47"]}, "run_times": ["r²SCAN ground state, with core levels and field gradients, in VASP, 2 runs (168 to 169 atoms): 639 to 755 s each on 16 vCPUs (Intel Xeon).", "LAK ground state, with core levels and field gradients, in VASP (169 atoms): 728 s on 16 vCPUs (Intel Xeon).", "HSE06 ground state, with core levels and field gradients, in VASP (169 atoms): 3,881 s on 16 vCPUs (AMD EPYC)."]}